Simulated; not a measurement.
{"series": "Exchange of Et in MEt4 with NH3, in the gas", "what_changes": "the central atom, M", "about": "These values are gathered from the members' own records, and the series may have further members that aren't given here. A pair of members is compared in the methods that have both. The methods disagree on it if two put it in opposite orders, each by more than any stated margin, and it's otherwise too close to tell if one is within that margin. Signs are counted likewise. A percentage is null where the mean size is within the margin. Agreement between methods doesn't show that they're right.", "quantities": [{"quantity": "the reaction's enthalpy at 298 K, in kJ/mol", "methods_and_checks": ["Single points, in Gaussian bases, on PBE0-D3(BJ) structures, with shared vibrational and spin–orbit terms. CCSD(T) is in a triple-zeta basis, with MP2's correction to quadruple zeta. A member may never have been made. The check that follows covers only the members that are marked as within it. On 30 measured exchange enthalpies (nearly all the mean, per ligand, of replacing all of a centre's halides, methyls or hydrides with HF or water), ωB97M-V is off by a mean of 5 kJ/mol (11%), and passes the marks that were set beforehand."], "members": [{"member": "TiEt4", "ωB97M-V": -115.0, "PBE0-D3(BJ)": -112.4, "r²SCAN-D4": -116.3, "ωB97M(2)": -119.1, "CCSD(T)": -117.9}, {"member": "ZrEt4", "ωB97M-V": -123.1, "PBE0-D3(BJ)": -117.7, "r²SCAN-D4": -121.4, "ωB97M(2)": -125.4, "CCSD(T)": -123.1}, {"member": "HfEt4", "ωB97M-V": -126.4, "PBE0-D3(BJ)": -121.9, "r²SCAN-D4": -125.8, "ωB97M(2)": -127.1, "CCSD(T)": -129.9}, {"member": "VEt4", "ωB97M-V": -109.7, "PBE0-D3(BJ)": -108.2, "r²SCAN-D4": -112.8, "ωB97M(2)": -114.5, "CCSD(T)": -113.0}, {"member": "SiEt4", "note": "It's within the check.", "ωB97M-V": -58.1, "PBE0-D3(BJ)": -54.4, "r²SCAN-D4": -60.2, "ωB97M(2)": -58.8, "CCSD(T)": -58.3}, {"member": "GeEt4", "ωB97M-V": -23.5, "PBE0-D3(BJ)": -21.6, "r²SCAN-D4": -26.4, "ωB97M(2)": -24.7, "CCSD(T)": -22.7}, {"member": "SnEt4", "ωB97M-V": -23.3, "PBE0-D3(BJ)": -21.3, "r²SCAN-D4": -27.6, "ωB97M(2)": -24.5, "CCSD(T)": -22.6}], "agreement": {"margin": 4.0, "all methods": {"on_each_member's_sign": {"agree": 7, "disagree": 0}, "on_each_pair's_order": {"agree": 18, "disagree": 0, "too_close_to_tell": 3}}, "PBE0-D3(BJ) against ωB97M-V": {"on_each_member's_sign": {"agree": 7, "disagree": 0}, "on_each_pair's_order": {"agree": 19, "disagree": 0, "too_close_to_tell": 2}, "mean_difference": 3.09, "mean_absolute_difference_as_percent_of_the_mean_size": 3.7, "mean_absolute_difference_in_changes_between_members_as_percent_of_their_mean_size": 3.3}, "r²SCAN-D4 against ωB97M-V": {"on_each_member's_sign": {"agree": 7, "disagree": 0}, "on_each_pair's_order": {"agree": 18, "disagree": 0, "too_close_to_tell": 3}, "mean_difference": -1.63, "mean_absolute_difference_as_percent_of_the_mean_size": 2.8, "mean_absolute_difference_in_changes_between_members_as_percent_of_their_mean_size": 4.8}, "ωB97M(2) against ωB97M-V": {"on_each_member's_sign": {"agree": 7, "disagree": 0}, "on_each_pair's_order": {"agree": 19, "disagree": 0, "too_close_to_tell": 2}, "mean_difference": -2.14, "mean_absolute_difference_as_percent_of_the_mean_size": 2.6, "mean_absolute_difference_in_changes_between_members_as_percent_of_their_mean_size": 3.6}, "CCSD(T) against ωB97M-V": {"on_each_member's_sign": {"agree": 7, "disagree": 0}, "on_each_pair's_order": {"agree": 19, "disagree": 0, "too_close_to_tell": 2}, "mean_difference": -1.2, "mean_absolute_difference_as_percent_of_the_mean_size": 2.0, "mean_absolute_difference_in_changes_between_members_as_percent_of_their_mean_size": 4.2}}}, {"quantity": "the saddle point's enthalpy over the separate reactants at 298 K, in kJ/mol", "methods_and_checks": ["Single points, in Gaussian bases, on PBE0-D3(BJ) structures, with shared vibrational and spin–orbit terms. CCSD(T) is in a triple-zeta basis, with MP2's correction to quadruple zeta. A member may never have been made. The check that follows covers only the members that are marked as within it. A check on 9 measured activation energies (of β-hydride elimination from alkyls of B, Al and Ga, and of the decay of SiH4, Si2H6 and GeH4) missed its marks, as only 5 gave a saddle in PBE0. With ωB97M-V added for such saddles, 9 of the same cases give one, and ωB97M-V is off by a mean of 10 kJ/mol (6.3%), and most on Si2H6, whose saddle lies under its products. Its changes between like molecules are 83% off, and too few are clear for a verdict. Any complex of the two reactants isn't calculated here. Where a Lewis acid meets a base such as NH3 or H2O, the barrier from their complex can be higher by 100 kJ/mol or more."], "members": [{"member": "TiEt4", "ωB97M-V": 47.8, "PBE0-D3(BJ)": 37.0, "r²SCAN-D4": 34.4, "ωB97M(2)": 42.4, "CCSD(T)": 39.4}, {"member": "ZrEt4", "ωB97M-V": 15.8, "PBE0-D3(BJ)": 10.1, "r²SCAN-D4": 5.6, "ωB97M(2)": 14.9, "CCSD(T)": 14.4}, {"member": "HfEt4", "ωB97M-V": 23.2, "PBE0-D3(BJ)": 16.1, "r²SCAN-D4": 13.2, "ωB97M(2)": 22.1, "CCSD(T)": 20.5}, {"member": "VEt4", "ωB97M-V": 74.4, "PBE0-D3(BJ)": 64.0, "r²SCAN-D4": 58.3, "ωB97M(2)": 64.8, "CCSD(T)": 62.8}, {"member": "SiEt4", "ωB97M-V": 223.1, "PBE0-D3(BJ)": 213.5, "r²SCAN-D4": 210.9, "ωB97M(2)": 228.4, "CCSD(T)": 227.5}, {"member": "GeEt4", "ωB97M-V": 232.0, "PBE0-D3(BJ)": 220.9, "r²SCAN-D4": 217.2, "ωB97M(2)": 237.5, "CCSD(T)": 238.7}, {"member": "SnEt4", "ωB97M-V": 170.8, "PBE0-D3(BJ)": 158.4, "r²SCAN-D4": 150.0, "ωB97M(2)": 175.2, "CCSD(T)": 175.2}], "agreement": {"margin": 4.0, "all methods": {"on_each_member's_sign": {"agree": 7, "disagree": 0}, "on_each_pair's_order": {"agree": 21, "disagree": 0}}, "PBE0-D3(BJ) against ωB97M-V": {"on_each_member's_sign": {"agree": 7, "disagree": 0}, "on_each_pair's_order": {"agree": 21, "disagree": 0}, "mean_difference": -9.59, "mean_absolute_difference_as_percent_of_the_mean_size": 8.5, "mean_absolute_difference_in_changes_between_members_as_percent_of_their_mean_size": 2.5}, "r²SCAN-D4 against ωB97M-V": {"on_each_member's_sign": {"agree": 7, "disagree": 0}, "on_each_pair's_order": {"agree": 21, "disagree": 0}, "mean_difference": -13.9, "mean_absolute_difference_as_percent_of_the_mean_size": 12.4, "mean_absolute_difference_in_changes_between_members_as_percent_of_their_mean_size": 4.0}, "ωB97M(2) against ωB97M-V": {"on_each_member's_sign": {"agree": 7, "disagree": 0}, "on_each_pair's_order": {"agree": 21, "disagree": 0}, "mean_difference": -0.257, "mean_absolute_difference_as_percent_of_the_mean_size": 4.1, "mean_absolute_difference_in_changes_between_members_as_percent_of_their_mean_size": 6.2}, "CCSD(T) against ωB97M-V": {"on_each_member's_sign": {"agree": 7, "disagree": 0}, "on_each_pair's_order": {"agree": 21, "disagree": 0}, "mean_difference": -1.23, "mean_absolute_difference_as_percent_of_the_mean_size": 5.0, "mean_absolute_difference_in_changes_between_members_as_percent_of_their_mean_size": 7.5}}}]}